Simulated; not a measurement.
{"formula": "Pt2Te2Se", "space_group": "R-3m", "property": "relaxed structure and formation energy", "method": {"name": "r²SCAN+rVV10", "program": "our DFT code", "known_error": "On layered crystals in our tests, it missed measured formation enthalpies by 0.08 eV per atom and volumes by 1.9% on average. Its competing phases and elements may have used any of our builds. Put on one zero, their energies agreed within 0.13 meV per atom in nine of ten, but about one magnetic run in fifty ended in another state."}, "notes": ["A learned potential took the relaxation's first steps, and DFT finished it. No distortion of lower symmetry was looked for, except any that an order of spins or orbitals brings, so the crystal may be unstable against one.", "The values with spin–orbit coupling rest on a further run, with no atom moved. All the others leave it out. In our tests on six compounds, our DFT code and VASP differed by 0.01 eV per atom on average in the coupling's effect on the formation energy.", "The hull is built from a list of measured and predicted phases of these elements, in the same method. Most of those were relaxed by a learned potential and then loosely by DFT, which in a few left the potential's cell as it was.", "In our tests the cohesive energies of 22 transition metals missed by 0.4 eV per atom on average, and a compound carries its elements' errors in proportion.", "The states at the Fermi level are averaged over about 0.1 eV.", "A label such as Pt1 counts that element's sites, in the structure's order.", "The formation energy is relative to fcc Pt, trigonal Te and trigonal Se.", "Our list of phases has no other structure of this formula, so none was compared."], "values": {"formation_energy_eV_per_atom": -0.395, "energy_above_hull_meV_per_atom": 23, "cohesive_energy_eV_per_atom": 4.39, "band_gap_eV": 0.0, "states_at_fermi_level_per_eV_per_atom": 0.27, "unenhanced_sommerfeld_coefficient_mJ_per_K2_per_mol_of_atoms": 0.63, "density_g_per_cm3": 10.55, "volume_Å3_per_atom": 22.79, "magnetic_order": "none", "formation_energy_with_spin_orbit_eV_per_atom": -0.373, "band_gap_with_spin_orbit_eV": 0.0, "states_at_fermi_level_with_spin_orbit_per_eV_per_atom": 0.27, "dimensions_of_bonding": 2, "is_polar": false, "nearest_neighbours_Å": {"Pt–Te": 2.59, "Pt–Se": 2.6}, "neighbours": {"Pt1": "3 Se at 2.60 Å and 3 Te at 2.64 Å [PtSe₃Te₃ octahedron, angles 83 to 98°]", "Pt2": "3 Te at 2.59 Å and 3 Pt at 2.72 Å", "Te1": "3 Pt at 2.64 Å", "Te2": "3 Pt at 2.59 Å", "Se": "3 Pt at 2.60 Å"}, "lowest_mixture_of_other_formulas": [{"formula": "Pt3Te4", "space_group": "R-3m", "share_of_atoms": 0.7, "formation_energy_eV_per_atom": -0.408, "structure_is_from": "the Materials Project"}, {"formula": "PtSe2", "space_group": "P-3m1", "share_of_atoms": 0.3, "formation_energy_eV_per_atom": -0.443, "structure_is_from": "the Materials Project"}], "energy_above_that_mixture_meV_per_atom": 23}, "structure": {"cell": {"a": 3.923, "c": 51.3}, "sites": [["Pt", "6c", 0, 0, 0.0533], ["Pt", "6c", 0, 0, 0.1521], ["Te", "6c", 0, 0, 0.3602], ["Te", "6c", 0, 0, 0.4607], ["Se", "6c", 0, 0, 0.2551]], "relaxed_in": "r²SCAN+rVV10", "before_relaxation": {"source": "a calculated one, made by putting other elements into a structure from the Materials Project or the Crystallography Open Database and relaxing it with the learned potential PET-OMat", "space_group": "R-3m", "cell": {"a": 3.973, "c": 52.328}, "sites": [["Pt", "6c", 0, 0, 0.0529], ["Pt", "6c", 0, 0, 0.1524], ["Te", "6c", 0, 0, 0.3602], ["Te", "6c", 0, 0, 0.4616], ["Se", "6c", 0, 0, 0.2564]]}}, "notes_on_the_results": {"notes": ["Through its 3 Te and 3 Se, Pt1 shares edges with 6 Pt. Through its 3 Te, Pt2 shares corners with 6 Pt (Pt–Te–Pt 98°).", "The strongest bonds, judged by their lengths, form layers, and the shortest contact between those is Te–Se at 3.39 Å.", "No lower state came from starting with parallel spins."]}, "run_times": {"relaxation_and_ground_state": ["The learned potential PET-MAD, first guess at the structure, which DFT may not use (10 atoms): 12 s on 4 vCPUs (AMD EPYC).", "Our DFT code, r²SCAN+rVV10 single point, 4 runs (10 atoms): from 8 s (169 k-points, light settings) to 35 s (169 k-points, spin-polarised, light settings) on 4 vCPUs, summing to 72 s.", "Our DFT code, r²SCAN+rVV10 relaxation, 2 runs (10 atoms): 10 s (196 k-points, 8 steps) and 10 s (400 k-points, 6 steps) on 16 vCPUs (AMD EPYC).", "Our DFT code, r²SCAN+rVV10 single point with band energies (10 atoms, 200 k-points, bands at 148 k-points): 30 s on 4 vCPUs (Intel Xeon Platinum 8488C).", "Our DFT code, r²SCAN+rVV10 single point with density of states (10 atoms, 100 k-points, 800-point k-mesh for the density of states): 18 s on 4 vCPUs (Intel Xeon Platinum 8488C).", "Our DFT code, r²SCAN+rVV10+SOC single point with density of states (10 atoms, 100 k-points, 800-point k-mesh for the density of states): 3 s on one H100 GPU.", "Together these used 14 vCPU-minutes and 3 s of an H100."]}}